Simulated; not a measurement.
{"material": "amorphous SiO₂/largely crystalline HfO₂ with an oxide layer of 75% P and 25% Ti", "family": "dipole layers between amorphous silica and largely crystalline hafnia", "design": {"dopant": "P", "codopant": "Ti", "share": 25}, "added_cations_1e14_per_cm2": {"P": 5.44, "Ti": 1.81}, "method": "Learned potentials made this structure. NEP89 quenched the two films, and PET-MAD relaxed them, and then, with every mass set to 25 u, melted the middle of the stack at 5000 K, held it at 3200 K for 4.5 ps, cooled it to 1400 K in 9 ps and then to 100 K, and relaxed it. r²SCAN at 500 eV (PAW, Γ point, dipole correction) then relaxed it for up to 12 steps, towards 0.12 eV/Å. Atoms tagged 0 stayed where the potentials put them, and those tagged 2 moved as one body. The undoped stacks' and crystalline oxides' values were calculated beforehand in the DFT code, with the same PAW files. A threshold shift is the vacuum step of a blank, which is the same stack with a layer of HfO₂, less this stack's. Each film's order is measured by the strongest Bragg peak of its outermost 12 cations, which is 1 in a perfect crystal. With only that many atoms, even a glass has a sizeable peak by chance. They are mostly atoms that are held during the melt, so either film can be less ordered nearer the layer. A cell counts only if a chain of bonds to oxygen joins the silica to the hafnia. By our own rule, a bond is within 1.25 times the sum of two covalent radii, or 3.1 Å for Ag, Cd, Hg, Tl, Pb, Bi and Po. This test wasn't applied to the blank's cells, or to those of the check against measurements. In trials with P alone, no chain of bonds joined the silica to the hafnia in 3 of 16 cells. The shift of such a cell is that of two separate faces with the oxide between them, and not of a bonded gate stack.", "check_against_measurements": "This method missed its check: for six elements, differences between mean shifts were 0.32 V off, where 0.25 was allowed and predicting no change gives 0.44. That supports a large change's direction, and not its size. The other quantities are unchecked. No measured shift was compared for P. Measured with Ti alone, in other stacks: about +0.25 V for 1 nm of its oxide (Maeng et al., Applied Physics Letters 96, 082905, 2010).", "limits": "There is no silicon channel, gate metal or fixed charge, and the layer was put at the interface by hand. The potentials have no explicit long-range electrostatics. PET-MAD's energies favour large dipoles more than r²SCAN's do, so it probably exaggerates differences between layers. The slab's free faces can set its gap. The melt's height is fixed by an assumed volume for each oxide, which the added thickness mostly repeats.", "zero_of_the_shifts": "The blank only adds HfO₂ to HfO₂, which should shift nothing, yet its vacuum step lies 0.26 ± 0.05 V from that of the stack with no layer, for an unknown cause. So the zero of these shifts is unsure by about that much, and those from the blank were mostly more negative than the measured ones.", "threshold_shift_of_all_cells_V": {"mean": -0.419, "standard_error": 0.09, "cells": 112, "mean_from_the_stack_with_no_layer": -0.178}, "r2SCAN": {"vacuum_step_hafnia_less_silica_eV": -0.708, "slab_gap_eV": 2.515, "highest_filled_state_shares": {"O": 0.95, "Si": 0.0, "Hf": 0.05, "P": 0.0, "Ti": 0.0}, "lowest_empty_state_shares": {"O": 0.2, "Si": 0.01, "Hf": 0.0, "P": 0.01, "Ti": 0.79}, "threshold_shift_V": -0.587, "largest_force_left_eV_per_angstrom": 0.088, "dopants": {"P": {"effective_coordination_number": 3.95, "oxygen_bond_angstrom": 1.537, "share_of_its_oxygens_on_Si": 0.09, "share_of_its_oxygens_on_Hf": 0.7}, "Ti": {"effective_coordination_number": 4.04, "oxygen_bond_angstrom": 1.852, "share_of_its_oxygens_on_Si": 0.38, "share_of_its_oxygens_on_Hf": 0.0}}, "strongest_Bragg_peak_of_the_outermost": {"Hf": 1.0, "Si": 0.58}, "fewest_bonds_to_cut_to_part_the_films": 6, "Si_O_Si_bridges": 45, "oxygens_on_one_Si": 6, "O_O_bonds": 0}, "structure_from_the_learned_potentials": {"cell_angstrom": [10.5, 10.5, 30.0], "elements": "O O Si O O O O Si O O O Si O O O Si O Si Si O O O O O O O Si O Si Si O O O Si O O Si O Si O Si O O O O Si O O Si O Si O O O O Si O O Si O O Si Si O O Si Si O Si Si O O O O Hf O O O O O O O O O Hf Hf O Hf Hf O O Hf O Hf O O O Hf O Hf Hf O O O O O O Hf Hf O O O Hf Hf O O Hf O Hf O O Hf O O O Hf O O O O Hf Hf O Hf O O O Hf O O O O Hf Hf O O P O O P O O O O O O P P P Ti O O O O Ti O P O O O O", "tags": "100010011000011001001011001001101010111110011001111100111000010011110011221211122212221211122112112121212221221112121211222212211112221121112121111111111111111111111111111", "positions_angstrom": [[6.459, 9.095, 9.916], [10.329, 9.98, 5.467], [3.38, 1.358, 6.17], [6.757, 5.049, 8.364], [0.846, 9.182, 9.874], [6.169, 8.656, 5.667], [4.841, 9.188, 7.849], [4.033, 7.587, 10.812], [4.607, 4.811, 13.215], [3.032, 5.545, 5.242], [8.821, 7.913, 5.543], [7.364, 7.682, 6.21], [7.902, 3.769, 6.395], [8.032, 7.121, 10.33], [3.215, 1.868, 10.417], [0.332, 0.782, 6.286], [10.494, 8.426, 7.576], [4.218, 2.055, 9.158], [10.331, 9.633, 8.665], [9.469, 2.91, 8.391], [9.089, 4.712, 10.252], [4.723, 3.605, 8.991], [4.707, 6.295, 9.971], [5.326, 0.865, 9.428], [10.488, 4.592, 6.687], [1.016, 7.548, 5.276], [10.176, 3.704, 9.63], [3.54, 8.05, 5.904], [9.413, 3.357, 6.831], [4.438, 9.248, 13.165], [9.767, 3.046, 12.879], [0.295, 0.471, 7.889], [0.4, 2.752, 10.701], [10.304, 8.426, 5.945], [5.524, 9.984, 14.104], [1.853, 0.997, 5.85], [0.995, 8.129, 11.094], [9.563, 6.253, 16.486], [3.396, 1.508, 11.997], [7.096, 3.574, 13.252], [0.792, 2.981, 12.269], [9.912, 2.078, 5.963], [6.963, 6.157, 5.907], [6.1, 4.353, 11.02], [0.89, 4.674, 9.154], [3.625, 4.202, 6.008], [1.872, 6.428, 7.408], [2.449, 7.403, 11.231], [7.739, 8.354, 9.313], [3.905, 9.008, 10.036], [5.576, 4.891, 9.572], [0.505, 7.469, 14.288], [3.558, 1.579, 7.777], [3.666, 2.724, 5.319], [4.719, 2.4, 12.45], [5.131, 9.756, 9.305], [3.682, 10.455, 12.367], [4.324, 0.111, 5.703], [2.386, 6.914, 5.924], [5.187, 4.408, 6.376], [7.48, 7.823, 7.81], [9.053, 6.104, 11.072], [4.714, 9.126, 6.248], [2.556, 3.998, 7.232], [10.454, 6.903, 11.086], [8.638, 4.14, 13.336], [5.644, 3.776, 12.49], [1.906, 1.826, 12.621], [6.7, 4.818, 6.753], [1.29, 4.928, 7.644], [8.671, 5.588, 12.566], [8.85, 9.548, 9.279], [6.351, 5.734, 24.694], [1.101, 8.488, 22.933], [2.677, 3.55, 19.488], [1.093, 5.76, 22.742], [0.544, 7.565, 18.957], [2.905, 4.722, 21.121], [9.207, 4.411, 14.837], [4.605, 8.49, 22.921], [4.604, 0.514, 22.736], [6.351, 0.484, 24.689], [9.8, 4.673, 21.114], [2.849, 5.735, 24.687], [9.854, 9.608, 23.23], [8.099, 1.77, 24.326], [1.179, 4.903, 19.135], [8.1, 7.019, 24.323], [1.418, 0.669, 20.477], [2.847, 9.881, 21.228], [4.898, 4.157, 16.206], [4.601, 1.772, 24.32], [4.6, 3.238, 22.931], [4.31, 0.621, 20.576], [6.691, 3.822, 18.578], [9.851, 8.172, 24.758], [4.334, 5.068, 19.032], [8.027, 0.365, 20.306], [6.349, 8.175, 24.745], [4.294, 6.276, 20.677], [4.601, 7.024, 24.315], [7.374, 8.785, 15.68], [6.349, 2.925, 24.754], [2.967, 2.115, 20.98], [1.097, 3.235, 22.93], [9.848, 5.73, 24.694], [8.107, 8.484, 22.933], [9.382, 7.565, 18.072], [9.846, 4.354, 23.223], [9.848, 2.923, 24.751], [6.218, 7.106, 20.654], [6.634, 4.342, 21.002], [8.26, 6.517, 20.841], [2.847, 4.356, 23.223], [9.945, 0.02, 20.598], [2.854, 8.174, 24.744], [5.812, 5.419, 17.537], [9.854, 0.482, 24.702], [9.923, 3.899, 19.255], [2.698, 7.304, 20.936], [2.848, 2.924, 24.75], [2.854, 9.607, 23.219], [8.106, 0.509, 22.745], [4.602, 5.759, 22.738], [9.902, 7.358, 21.421], [1.099, 1.771, 24.322], [2.855, 0.483, 24.687], [8.318, 8.404, 19.696], [4.885, 8.039, 12.143], [6.239, 9.913, 20.949], [6.073, 10.486, 15.888], [6.351, 4.356, 23.225], [8.097, 3.231, 22.93], [1.098, 7.021, 24.322], [2.969, 0.485, 19.122], [2.497, 5.968, 14.98], [8.098, 5.759, 22.741], [0.985, 6.436, 20.636], [7.174, 10.43, 18.558], [1.606, 4.313, 12.77], [1.096, 0.512, 22.741], [4.291, 7.918, 18.982], [6.357, 9.607, 23.22], [6.377, 8.593, 19.12], [3.053, 3.029, 15.092], [3.258, 2.884, 17.61], [4.053, 8.083, 17.458], [0.811, 2.414, 19.523], [8.905, 5.786, 19.085], [8.883, 4.901, 16.272], [0.551, 9.11, 12.392], [9.613, 9.214, 16.734], [3.501, 8.397, 14.191], [9.438, 3.854, 17.247], [9.362, 9.471, 14.206], [6.879, 7.111, 17.922], [0.328, 8.945, 13.919], [8.637, 9.626, 15.65], [4.032, 2.909, 16.303], [2.956, 4.569, 14.004], [5.813, 2.071, 20.216], [1.331, 9.651, 14.79], [2.637, 8.405, 16.991], [5.047, 9.276, 17.201], [2.226, 7.781, 15.216], [8.073, 0.564, 15.701], [6.781, 3.225, 19.958], [4.911, 1.642, 16.139], [7.375, 5.01, 16.299], [4.496, 6.836, 16.713], [8.208, 2.5, 20.009]]}, "structure_after_r2SCAN": {"cell_angstrom": [10.5, 10.5, 30.0], "elements": "O O Si O O O O Si O O O Si O O O Si O Si Si O O O O O O O Si O Si Si O O O Si O O Si O Si O Si O O O O Si O O Si O Si O O O O Si O O Si O O Si Si O O Si Si O Si Si O O O O Hf O O O O O O O O O Hf Hf O Hf Hf O O Hf O Hf O O O Hf O Hf Hf O O O O O O Hf Hf O O O Hf Hf O O Hf O Hf O O Hf O O O Hf O O O O Hf Hf O Hf O O O Hf O O O O Hf Hf O O P O O P O O O O O O P P P Ti O O O O Ti O P O O O O", "tags": "100010011000011001001011001001101010111110011001111100111000010011110011221211122212221211122112112121212221221112121211222212211112221121112121111111111111111111111111111", "positions_angstrom": [[6.465, 9.094, 9.913], [10.329, 9.98, 5.467], [3.38, 1.358, 6.17], [6.757, 5.049, 8.364], [0.86, 9.176, 9.854], [6.169, 8.656, 5.667], [4.841, 9.188, 7.849], [4.049, 7.611, 10.852], [4.634, 4.824, 13.196], [3.032, 5.545, 5.242], [8.821, 7.913, 5.543], [7.364, 7.682, 6.21], [7.902, 3.769, 6.395], [8.036, 7.121, 10.317], [3.236, 1.829, 10.411], [0.332, 0.782, 6.286], [10.494, 8.426, 7.576], [4.231, 2.049, 9.156], [10.331, 9.633, 8.665], [9.469, 2.91, 8.391], [9.083, 4.699, 10.217], [4.723, 3.605, 8.991], [4.714, 6.313, 9.988], [5.351, 0.868, 9.402], [10.488, 4.592, 6.687], [1.016, 7.548, 5.276], [10.183, 3.693, 9.625], [3.54, 8.05, 5.904], [9.413, 3.357, 6.831], [4.452, 9.231, 13.253], [9.808, 3.074, 12.865], [0.295, 0.471, 7.889], [0.4, 2.722, 10.675], [10.304, 8.426, 5.945], [5.461, 9.896, 14.314], [1.853, 0.997, 5.85], [0.985, 8.108, 11.064], [9.325, 6.288, 16.413], [3.404, 1.478, 12.0], [7.106, 3.539, 13.186], [0.822, 2.938, 12.238], [9.912, 2.078, 5.963], [6.963, 6.157, 5.907], [6.102, 4.348, 10.999], [0.899, 4.662, 9.151], [3.625, 4.202, 6.008], [1.872, 6.428, 7.408], [2.455, 7.43, 11.248], [7.742, 8.356, 9.311], [3.922, 9.024, 10.058], [5.568, 4.901, 9.57], [0.41, 7.384, 14.191], [3.558, 1.579, 7.777], [3.666, 2.724, 5.319], [4.702, 2.417, 12.435], [5.14, 9.758, 9.306], [3.762, 10.456, 12.414], [4.324, 0.111, 5.703], [2.386, 6.914, 5.924], [5.187, 4.408, 6.376], [7.48, 7.823, 7.81], [9.061, 6.093, 11.032], [4.714, 9.126, 6.248], [2.556, 3.998, 7.232], [10.483, 6.851, 10.991], [8.633, 4.132, 13.28], [5.646, 3.776, 12.466], [1.882, 1.731, 12.569], [6.7, 4.818, 6.753], [1.29, 4.928, 7.644], [8.669, 5.583, 12.518], [8.849, 9.551, 9.269], [6.077, 5.708, 24.568], [0.827, 8.462, 22.808], [2.418, 3.534, 19.365], [0.819, 5.734, 22.617], [0.351, 7.592, 18.871], [2.649, 4.695, 20.995], [9.103, 4.427, 14.799], [4.331, 8.464, 22.796], [4.329, 0.488, 22.611], [6.077, 0.458, 24.564], [9.52, 4.666, 21.0], [2.574, 5.709, 24.562], [9.58, 9.582, 23.106], [7.825, 1.745, 24.201], [0.927, 4.896, 19.031], [7.826, 6.994, 24.198], [1.156, 0.662, 20.351], [2.569, 9.876, 21.099], [4.607, 4.128, 15.999], [4.327, 1.746, 24.195], [4.326, 3.212, 22.806], [4.04, 0.627, 20.464], [6.443, 3.767, 18.412], [9.577, 8.146, 24.633], [4.104, 5.023, 18.917], [7.761, 0.295, 20.11], [6.075, 8.149, 24.62], [4.027, 6.247, 20.57], [4.327, 6.998, 24.19], [7.359, 8.734, 15.866], [6.075, 2.899, 24.63], [2.682, 2.106, 20.875], [0.823, 3.209, 22.805], [9.574, 5.704, 24.568], [7.833, 8.458, 22.808], [9.208, 7.608, 17.99], [9.572, 4.328, 23.098], [9.573, 2.897, 24.626], [5.952, 7.128, 20.593], [6.4, 4.319, 20.841], [7.986, 6.513, 20.738], [2.573, 4.33, 23.098], [9.664, 0.047, 20.471], [2.58, 8.148, 24.619], [5.542, 5.347, 17.393], [9.58, 0.456, 24.577], [9.678, 3.888, 19.16], [2.434, 7.263, 20.876], [2.574, 2.898, 24.625], [2.58, 9.581, 23.094], [7.832, 0.483, 22.62], [4.328, 5.734, 22.613], [9.618, 7.373, 21.281], [0.825, 1.745, 24.197], [2.581, 0.457, 24.562], [8.035, 8.514, 19.514], [4.908, 8.055, 12.18], [5.969, 9.907, 20.772], [6.044, 10.494, 16.129], [6.077, 4.33, 23.1], [7.823, 3.205, 22.806], [0.824, 6.996, 24.197], [2.741, 0.494, 18.996], [2.374, 5.853, 14.906], [7.824, 5.733, 22.616], [0.717, 6.42, 20.536], [6.805, 10.45, 18.278], [1.711, 4.235, 12.688], [0.822, 0.487, 22.616], [3.981, 7.837, 18.904], [6.083, 9.581, 23.095], [6.058, 8.536, 19.009], [2.897, 2.825, 14.963], [3.036, 2.859, 17.494], [3.78, 8.022, 17.384], [0.56, 2.406, 19.382], [8.706, 5.834, 18.996], [8.656, 4.934, 16.189], [0.412, 9.05, 12.334], [9.633, 9.273, 16.699], [3.403, 8.34, 14.138], [9.166, 3.883, 17.183], [9.234, 9.35, 14.179], [6.55, 6.985, 17.928], [0.213, 8.869, 13.863], [8.589, 9.604, 15.652], [3.832, 2.816, 16.206], [2.999, 4.479, 13.989], [5.549, 2.061, 20.071], [1.22, 9.583, 14.704], [2.382, 8.37, 16.899], [4.811, 9.18, 17.168], [2.125, 7.667, 15.12], [8.018, 0.531, 15.634], [6.534, 3.193, 19.806], [4.805, 1.616, 16.184], [7.145, 5.024, 16.145], [4.209, 6.791, 16.608], [7.952, 2.457, 19.855]]}, "notes_on_the_results": {"note": "This is one small cell. Its step scatters from cell to cell by 0.6 to 1.2 V, depending on the layer, so only the mean of many is a prediction. A state's shares are as the DFT code divides it among the atoms, and another division would give other shares. In 32 of the 112 cells in the mean, cutting 3 bonds or fewer would part the two films. The other 80 have a mean shift of −0.44 ± 0.11 V."}, "run_times": ["melt and quench of 2 cells with the learned potential PET-MAD, 64 runs (171 atoms): 2,286 to 6,537 s each on 4 vCPUs (AMD EPYC, Intel Xeon).", "r²SCAN relaxation, 127 runs (171 atoms): 95 to 1,172 s each on 16 vCPUs (AMD EPYC, Intel Xeon).", "HSE06 single point, 3 runs (171 atoms): 509 to 821 s each on 16 vCPUs (AMD EPYC, Intel Xeon)."]}